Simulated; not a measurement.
{"formula": "BaTeO3", "space_group": "Pnma", "property": "refractive index and optical absorption", "method": {"name": "r²SCAN by independent particles, moved to HSE06's gap, without excitons, local fields, phonons or spin–orbit coupling", "program": "dft", "known_error": "In our tests on 54 crystals with direct gaps over 1.2 eV, it missed the refractive index measured below the gap by 3% on average, while Abbe numbers were about a quarter too high, and absorption near the edge was often only half the measured."}, "notes": ["Local fields, which are strong in a molecule or a molecular ion, would lower the index most along its bonds, and can halve the birefringence. If p, d or f levels of Te form a band edge, spin–orbit coupling mixes them, which can brighten a weak or forbidden transition, though not one that parity forbids, and can shrink the spread between polarisations.", "Coordinates of k are in the reciprocal axes of the conventional cell.", "The remaining notes are on the crystal's structure and ground state.", "A crystal with this formula and space group has been made, but this one began from another, predicted structure, and needn't have the same arrangement of atoms.", "The gap in r²SCAN is typically 20 to 30% too narrow, by our tests."], "values": {"refractive_index_at_long_wavelengths": 1.87, "electronic_permittivity": 3.48, "refractive_index_at_589_nm": 1.91, "refractive_index_at_589_nm_by_polarisation": {"along a": 1.83, "along b": 1.93, "along c": 1.96}, "birefringence_at_long_wavelengths": 0.119, "birefringence_at_589_nm": 0.131, "abbe_number": 30, "onset_of_direct_absorption_at_1_per_μm_eV": 4.98, "onset_above_band_gap_eV": 0.25, "onset_of_direct_absorption_at_10_per_μm_eV": 5.21, "direct_absorption_at_589_nm_per_μm": 0, "efficiency_of_an_ideal_solar_cell_0.5_μm_thick_by_direct_absorption_percent": 0.0}, "structure": {"cell": {"a": 6.964, "b": 9.076, "c": 6.304}, "sites": [["Ba", "4a", 0, 0, 0], ["Te", "4c", 0.0109, 0.25, 0.4884], ["O", "4c", 0.0944, 0.25, 0.7704], ["O", "8d", 0.157, 0.0959, 0.3728]], "relaxed_in": "r²SCAN", "starting_structure": "a calculated one from the Open Quantum Materials Database"}, "ground_state": {"method": "r²SCAN", "program": "dft", "energy_above_hull_meV_per_atom": 49, "magnetic_order": "none"}, "notes_on_the_results": {"notes": ["Every transition is moved up by 0.81 eV, which makes the least direct gap 4.78 eV, as in HSE06. The band gap in HSE06 is 4.74 eV, and without phonons nothing is absorbed between the two.", "The transition across r²SCAN's least direct gap, at a point near k = (0, 0.19, 0), is forbidden or nearly so: its Kane energy 2|p|²/m is under 0.01 eV. The first transition at that point whose mean Kane energy is 1 eV or more lies 0.95 eV higher.", "Some polarisation reaches 1 per μm at 4.95 eV, and at 5.14 eV all of them do, a spread of 0.19 eV. By axis, it is first reached at 5.14 eV along a, 5.04 eV along b and 4.95 eV along c.", "Up to 12 eV, the mean ε₂, smoothed by 0.1 eV, has peaks of 3.5 at 6.2 eV, 4.3 at 9.5 eV and 3.1 at 11.4 eV.", "The onsets share the error of HSE06's gap. In our tests on crystals other than halides to which it gave 4 to 6 eV, HSE06 missed 14 measured band gaps by 0.4 eV on average, nearly always too narrow, and 28 edges of absorption by as much, either way.", "The remaining notes are on the crystal's structure and ground state.", "The crystal lies 49 meV per atom above another structure of this formula, a measured one (COD 1524714) in space group P2_1/m."]}, "run_times": {"this_property": ["HSE06 single point with band energies (20 atoms, 18 k-points, bands at 7 k-points): 34 s on 16 vCPUs (Intel Xeon).", "r²SCAN single point with independent-particle optics (20 atoms, 54 k-points, 185 bands, k·p interpolation between the k-points): 2.0 min on 4 vCPUs (Intel Xeon).", "r²SCAN single point with independent-particle optics (20 atoms, 54 k-points, 1 k-point for the optics, 61 empty bands): 41 s on 4 vCPUs (Intel Xeon).", "Together these used 20 vCPU-minutes."]}}